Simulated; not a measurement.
{"formula": "K3AsSe4", "space_group": "Pnma", "property": "band gap under pressure", "method": {"name": "r²SCAN+rVV10, from cells of slightly less and more volume with the shape and atoms relaxed, at 0 K", "program": "dft", "known_error": "In our tests of r²SCAN on nine mostly stiff crystals without moments, the gap's dE/d ln V was on average 1.0 eV from the measured one and its dE/dP 7 meV per GPa, though a soft crystal's error per GPa can be many times that."}, "notes": ["The remaining notes are on the crystal's structure and ground state.", "The gap in r²SCAN+rVV10 is typically 20 to 30% too narrow, by our tests."], "caution": "Some of these results are doubtful; see the notes after them.", "structure": {"cell": {"a": 9.366, "b": 10.914, "c": 9.734}, "sites": [["K", "4c", 0.1403, 0.25, 0.0861], ["K", "8d", 0.0627, 0.5449, 0.3057], ["As", "4c", 0.2216, 0.25, 0.5244], ["Se", "4c", 0.0031, 0.25, 0.4074], ["Se", "4c", 0.1797, 0.25, 0.7588], ["Se", "8d", 0.1513, 0.5738, 0.9689]], "relaxed_in": "r²SCAN+rVV10", "starting_structure": "a calculated one from the Materials Project"}, "values": {"gap_slope_with_pressure_meV_per_GPa": -1.5, "gap_slope_with_log_volume_eV": 0.03, "least_direct_gap_slope_with_log_volume_eV": 0.03, "hydrostatic_bulk_modulus_GPa": 17.6}, "ground_state": {"method": "r²SCAN+rVV10", "program": "dft", "energy_above_hull_meV_per_atom": 0, "band_gap_eV": 1.6, "magnetic_order": "none"}, "notes_on_the_results": {"notes": ["With 2% less and more volume (steps of 0.02 in ln V), and the shape and atoms relaxed, the pressure changes by +0.37 and −0.33 GPa, which is a bulk modulus of 17.6 GPa. Each 1% of volume changes a by 0.30%, b by 0.27% and c by 0.42%.", "The r²SCAN+rVV10 gap changes by −1 meV when squeezed and by 0 meV when stretched, so dE/d ln V is 0.03 eV and dE/dP is −1.5 meV per GPa.", "The gap stays direct, so the least direct gap has nearly the same slope.", "A slope of under 1 eV in the volume is within the method's error, so even its sign is unsure.", "The remaining notes are on the crystal's structure and ground state.", "Learned potentials relaxed some other structures of this formula and put them higher, and DFT didn't calculate them, so one may still be lower."]}, "run_times": {"this_property": ["r²SCAN+rVV10 relaxation in a fixed cell, 6 runs (32 atoms, 54 k-points): from 51 s (4 steps) to 1.8 min (5 steps) on 16 vCPUs (Intel Xeon), summing to 7.3 min.", "r²SCAN+rVV10 single point with band energies, 3 runs (32 atoms, 3×3×3 k-mesh): from 23 s (bands at 20 k-points) to 82 s (bands at 64 k-points) on 16 vCPUs (Intel Xeon), summing to 2.9 min.", "Together these used 2.7 vCPU-hours."]}}